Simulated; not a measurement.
{"formula": "Y2Ni5Zn5", "space_group": "Pmmm", "property": "orbital make-up of the electronic states", "method": {"name": "r²SCAN, with Löwdin's projections of the states", "program": "our DFT code", "known_error": "In our tests on 61 crystals, our DFT code and VASP agreed within 0.05 eV on a centre and 1 point on a share nine times in ten, but another choice of orbitals often changes a share by 10 to 60% of itself, and typically moves a centre by 0.1 eV, or by 0.3 for an early metal's d and 0.7 for a metal's p."}, "notes": ["Our DFT code projects the states on free atoms' orbitals, made orthogonal by Löwdin's method, and our own script averages over energy, so counts and shares are approximate.", "A shell's centre is the mean energy of the middle 80% of its filled states, over all its element's atoms, and its marks are the means around their 10% and 90% points. Its count includes its share of the bonds, so a formally empty shell has one too.", "In our tests against measurement (in arXiv:1505.05245 and arXiv:2007.11150), r²SCAN put the d states of Zn and Cd 1.6 to 3.2 eV too high.", "Energies are from the Fermi level, and states are counted down to −12 eV, or −17 for Y 4d and Zn 3d. A shell may have gaps between its marks, so its centre is a mean and needn't be a level. Weight in a distant band can pull a mark far out, and the centre too.", "Densities of states are of both spins, and are converged to about 5%, except beside narrow peaks and in dips. Those at the Fermi level are averaged over about 0.1 eV, so beside a steep edge they take in its tail.", "The rest of the states lies in shells that aren't named, such as most elements' outer s, or in no orbital, as between the atoms. Most metals' empty p shells aren't projected on, so their neighbours' counts and shares take in part of that weight.", "The d shell of Y is wide enough to take in part of the neighbours' states, so its weight in the filled states and at the Fermi level can be too high."], "values": {"filled_shells": {"Y 4d": {"electrons_per_atom": 2.4, "centre_eV": -2.66, "lower_mark_eV": -6.5, "upper_mark_eV": -0.4}, "Ni 3d": {"electrons_per_atom": 9.0, "centre_eV": -1.81, "lower_mark_eV": -3.1, "upper_mark_eV": -0.8}, "Zn 3d": {"electrons_per_atom": 9.9, "centre_eV": -7.55, "lower_mark_eV": -8.0, "upper_mark_eV": -7.1}}, "states_at_the_fermi_level_per_eV_per_atom": 0.54, "mean_states_per_eV_per_atom_in_ranges_from_the_fermi_level": {"−1.5 to 0 eV": 1.12, "−0.3 to 0 eV": 0.55, "0 to 0.3 eV": 0.54, "0 to 1.5 eV": 0.55}, "shares_at_the_fermi_level_percent": {"Ni 3d": 38, "Y 4d": 26, "Zn 3d": 1, "the rest": 35}, "states_at_the_fermi_level_per_eV_per_atom_of_its_element": {"Y 4d": 0.83, "Ni 3d": 0.49, "Zn 3d": 0.017}}, "structure": {"cell": {"a": 3.903, "b": 5.121, "c": 8.831}, "sites": [["Y", "1a", 0, 0, 0], ["Y", "1g", 0, 0.5, 0.5], ["Ni", "1d", 0.5, 0, 0.5], ["Ni", "4v", 0.5, 0.2473, 0.2517], ["Zn", "1f", 0.5, 0.5, 0], ["Zn", "2q", 0, 0, 0.3335], ["Zn", "2r", 0, 0.5, 0.1764]], "relaxed_in": "r²SCAN", "starting_structure": "a calculated one from the Alexandria database"}, "ground_state": {"method": "r²SCAN", "program": "our DFT code", "energy_above_hull_meV_per_atom": 36, "magnetic_order": "none"}, "notes_on_the_results": {"notes": ["Within 1.5 eV of the Fermi level the density of states, per eV and atom and averaged over about 0.1 eV, is highest (1.95) at −1.15 eV. It stays above half of that from −2.83 to −0.73 eV, which reaches beyond those 1.5 eV. Within 1.5 eV of the Fermi level it is lowest (0.46) at +1.10 eV.", "The remaining notes are on the crystal's structure and ground state.", "Another structure of this formula, one built by analogy with a form of Dy₂Ni₅Zn₅, in space group Pmmm too but with its atoms arranged differently, lies 35 meV per atom below the crystal."]}, "run_times": {"this_property": ["Our DFT code, r²SCAN single point with density of states (12 atoms, 252 k-points, 1,768-point k-mesh for the density of states): 51 s on 16 vCPUs (Intel Xeon)."]}}